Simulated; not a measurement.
{"film": "amorphous In–Ga–Zn oxide (In:Ga:Zn = 3:1:1)", "defect": "an oxygen vacancy", "method": "Plane-wave PAW DFT in VASP 6.6.1, with the potentials In_d, Ga_d_GW, Zn, O and H, at 450 eV, in a periodic amorphous cell of about 72 metal atoms, made self-consistent at the one k-point (¼, ¼, ¼). Each run begins with a rough one in PBEsol, which in a charged cell gives a BRMIX warning, as it starts from neutral atoms. Every run is a single point at a structure that r²SCAN relaxed in our DFT code, in a cell that a learned potential had quenched. A defect's structure is a minimum from a search about one site. It needn't be the lowest there, nor its charge the stable one. The cell has one defect for about 100 O, and a uniform background cancels any charge. Its O are matched to the perfect film's by the least movement, which also names any vacant site, and a distance from the defect is from the nearest of that site and its H. The O K edge is the absorption of X-rays by one O's 1s electron, in the dipole approximation, as the mean of three polarisations. The cell is made self-consistent, without spin, with a whole 1s electron or half of one taken from that O and from the cell, in the meta-GGA r²SCAN or LAK. With that density held, the empty levels are found at four special k-points. A line's energy is its level, plus the cost in total energy of the whole hole in the same functional, plus one constant for each method, which puts crystalline ZnO's highest peak at 537.6 eV, the median of seven published spectra, which span 1.1 eV. Lines are Gaussians, 1 eV wide at half height, and there are no vibrations or excitations of a second electron. Everything is for 528 to 548 eV. The edge is where the cross-section first reaches 0.25 Mb, the mean energy is weighted by it, and a peak is a maximum that stands out by 3% of the highest. An initial-state shift is the depth of r²SCAN's 1s level with no hole, less the mean in the perfect cell. For that, the levels of the half of the atoms that lie furthest from the defect are aligned with the perfect cell's. The O is the hydroxyl's, or at a vacancy the one within 4 Å whose level the vacancy changes most, up or down. It's compared with the O at the same site of the perfect film. A film's spectrum would be the mean over all its O. In, Ga and Zn count as bonded to O within 2.65, 2.35 and 2.5 Å, and to H within 2.45, 2.2 and 2.25, and H to O within 1.3.", "film's_making": "The film is modelled by 8 cubic, periodic and stoichiometric cells of 168 atoms, with no surface and no hydrogen of their own. A learned potential cooled each from a melt, at 10 K/ps from 1,900 to 700 K, at no pressure. r²SCAN relaxed the cells to zero pressure, though a cube keeps a shear stress of about 1 GPa, and aged them: it put a vacancy (neutral, and +2) or a proton at each O, or a hydride beside each metal atom, relaxed, undid that and relaxed again, and kept any form that was over 0.04 eV lower with no O–O or metal–metal bond. A wider search can still find lower ones. A sputtered or ALD film isn't made so, and its structure may differ.", "known_errors": "At three sites in r²SCAN with a whole hole, a 3×3×3 mesh in place of the four k-points changed the cross-section by 1% on average, and moved the edge and peaks by at most 0.1 eV, though a faint peak can come or go. No larger cell was tried, and no second code has repeated a spectrum.", "lab_check": "Six measured peaks of crystalline β-Ga₂O₃, In₂O₃ and Mg(OH)₂ were compared with our nearest ones. On the scale that we had fixed beforehand, from the highest peaks of ZnO and MgO, r²SCAN's with a whole hole were 1.0 eV off on average, or 30% of the peaks' spacing, which misses our bar of 15%. That matched different peaks of MgO, so after seeing the spectra we set the scale here on ZnO alone. On it the miss is 0.5 eV (15%) with a whole hole in either functional, which is no fresh test. Half a hole does as well on the oxides, but gives no separate first peak in the hydroxide. The heights weren't checked, and we found no measured spectrum of a film like these or of a defect.", "series": "O K edges: oxygen vacancies in amorphous In–Ga–Zn oxide (In:Ga:Zn = 3:1:1)", "cell": {"name": "cell 6, site 158", "atoms_with_no_defect": "In42 Ga14 Zn14 O98", "side_Å": 13.04, "film's_density_g/cm³": 6.27}, "charge": "0", "metals_about_the_vacant_site_in_the_perfect_film": "In2Ga", "atoms_within_4_Å_of_the_defect_or_described_below,_by_their_numbers_in_this_cell,_xyz_in_Å": "the vacant site: 0.00 0.00 0.00; In 39: 1.09 -0.28 -1.17; Ga 53: 0.66 1.05 1.20; In 12: -0.20 -2.03 0.91; O 161: -1.35 0.58 -2.05; O 127: -0.89 1.11 2.22; O 118: 1.74 -2.10 0.22; O 129: -2.20 -1.68 0.45; O 154: 1.13 2.75 0.72; O 82: 2.27 0.57 1.99; In 17: -2.65 -0.79 -1.36; O 90: 1.12 -2.08 -2.28; O 126: 3.05 0.83 -0.91; O 140: 1.31 0.64 -3.08; Zn 57: 3.03 -1.12 1.23; In 40: -2.21 2.40 -1.32; Ga 47: -2.19 2.32 1.67; O 164: -3.30 1.52 0.39; O 72: -0.30 -2.27 2.93; Zn 56: 2.99 2.44 0.28; O 146: -1.62 3.59 0.37; O 79: -0.50 -3.93 -0.14", "O": "atom 161", "is": "the most changed O within 4 Å", "neighbours_(and_how_many_O_each_metal_has)": "In at 2.01 Å (4 O), In at 2.14 Å (5 O), In at 2.24 Å (6 O)", "from_the_defect_Å": 2.52, "in_the_perfect_film": "In at 1.99 Å (4 O), In at 2.12 Å (5 O), In at 2.13 Å (6 O)", "moved_from_there_Å": 0.65, "initial-state_shift_in_r²SCAN_eV": 0.22, "of_which_the_change_from_the_perfect_film_eV": 0.53, "absorption_in_the_perfect_film": {"cross-section_in_Mb_at_every_0.5_eV_from_528_eV": {"r²SCAN, whole hole": "0.00 0.00 0.00 0.00 0.03 0.10 0.21 0.36 0.56 0.76 0.85 0.92 0.93 0.72 0.52 0.46 0.47 0.48 0.56 0.72 0.81 0.73 0.62 0.54 0.47 0.45 0.45 0.44 0.42 0.39 0.37 0.34 0.34 0.39 0.44 0.46 0.43 0.38 0.34 0.31 0.30", "r²SCAN, half a hole": "0.00 0.00 0.00 0.01 0.05 0.12 0.23 0.37 0.54 0.68 0.85 1.07 1.08 0.83 0.66 0.60 0.52 0.52 0.65 0.86 0.95 0.90 0.78 0.66 0.60 0.59 0.57 0.55 0.50 0.45 0.41 0.39 0.42 0.48 0.53 0.53 0.49 0.42 0.36 0.33 0.35", "LAK, whole hole": "0.00 0.00 0.00 0.01 0.04 0.11 0.22 0.38 0.61 0.80 0.84 0.88 0.89 0.70 0.49 0.44 0.46 0.48 0.58 0.72 0.75 0.66 0.57 0.50 0.45 0.44 0.44 0.43 0.42 0.39 0.36 0.34 0.34 0.38 0.43 0.44 0.41 0.37 0.33 0.30 0.30"}, "peaks_in_eV_(and_Mb)": {"r²SCAN, whole hole": "533.8 (0.95), 537.9 (0.81), 545.4 (0.46)", "r²SCAN, half a hole": "533.7 (1.12), 538.0 (0.95), 545.2 (0.54)", "LAK, whole hole": "533.8 (0.91), 537.8 (0.76), 545.4 (0.44)"}, "edge_eV": {"r²SCAN, whole hole": 531.15, "r²SCAN, half a hole": 531.07, "LAK, whole hole": 531.11}, "mean_energy_eV": {"r²SCAN, whole hole": 538.39, "r²SCAN, half a hole": 538.52, "LAK, whole hole": 538.33}}, "absorption_with_the_defect": {"cross-section_in_Mb_at_every_0.5_eV_from_528_eV": {"r²SCAN, whole hole": "0.00 0.00 0.00 0.00 0.02 0.11 0.29 0.43 0.50 0.69 0.96 1.07 1.05 0.93 0.77 0.62 0.57 0.53 0.52 0.55 0.54 0.43 0.41 0.46 0.46 0.41 0.37 0.35 0.34 0.34 0.31 0.28 0.26 0.26 0.31 0.41 0.48 0.52 0.51 0.46 0.44", "r²SCAN, half a hole": "0.00 0.00 0.00 0.01 0.06 0.16 0.32 0.41 0.50 0.71 0.94 1.17 1.24 1.14 0.95 0.83 0.74 0.67 0.72 0.77 0.63 0.51 0.55 0.58 0.54 0.50 0.46 0.43 0.43 0.40 0.34 0.30 0.28 0.31 0.38 0.45 0.52 0.55 0.51 0.47 0.47", "LAK, whole hole": "0.00 0.00 0.00 0.00 0.03 0.14 0.30 0.42 0.52 0.75 0.98 1.03 1.00 0.91 0.74 0.59 0.54 0.51 0.49 0.52 0.49 0.39 0.36 0.43 0.45 0.40 0.38 0.35 0.34 0.34 0.31 0.28 0.26 0.27 0.31 0.41 0.49 0.52 0.50 0.45 0.43"}, "peaks_in_eV_(and_Mb)": {"r²SCAN, whole hole": "533.6 (1.08), 537.7 (0.56), 539.7 (0.47), 546.7 (0.52)", "r²SCAN, half a hole": "533.9 (1.24), 537.4 (0.77), 539.4 (0.58), 546.4 (0.55)", "LAK, whole hole": "533.4 (1.03), 539.8 (0.45), 546.5 (0.52)"}, "edge_eV": {"r²SCAN, whole hole": 530.89, "r²SCAN, half a hole": 530.76, "LAK, whole hole": 530.83}, "mean_energy_eV": {"r²SCAN, whole hole": 538.19, "r²SCAN, half a hole": 538.14, "LAK, whole hole": 538.17}}, "change_from_the_perfect_film_eV": {"edge": {"r²SCAN, whole hole": -0.26, "r²SCAN, half a hole": -0.31, "LAK, whole hole": -0.29}, "mean energy": {"r²SCAN, whole hole": -0.2, "r²SCAN, half a hole": -0.38, "LAK, whole hole": -0.16}}, "run_times": ["r²SCAN ground state, with core levels and field gradients, in VASP, 2 runs (167 to 168 atoms): 889 to 988 s each on 16 vCPUs (Intel Xeon).", "r²SCAN single point with a core hole, and its absorption at that density, in VASP, 2 runs (167 to 168 atoms): 1,375 to 3,042 s each on 16 vCPUs (AMD EPYC).", "r²SCAN single point with half a core hole, and its absorption at that density, in VASP, 2 runs (167 to 168 atoms): 1,586 to 2,768 s each on 16 vCPUs (AMD EPYC).", "LAK single point with a core hole, and its absorption at that density, in VASP, 2 runs (167 to 168 atoms): 2,495 to 3,445 s each on 16 vCPUs (AMD EPYC, Intel Xeon).", "LAK ground state, with core levels and field gradients, in VASP, 2 runs (167 to 168 atoms): 1,070 to 1,118 s each on 16 vCPUs (AMD EPYC, Intel Xeon)."]}